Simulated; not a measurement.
{"material": "amorphous Ni₅₁Ta₂₄Zr₁₄P₁₁", "nominal_atomic_percent": {"Ni": 51.0, "P": 11.0, "Ta": 24.0, "Zr": 14.0}, "how_its_cells_were_made": "The learned potential PET-MAD-S 1.6 cooled 6 melts of about 100 atoms (starting temperature 2300 to 2700 K) at 26 to 30 K/ps, with its pressure corrected to DFT's, to 45% of their starting temperature, and then to 300 K in a few ps. VASP, in r²SCAN at one k-point, without spin, then relaxed each glass's atoms and volume at 0 K. So fast a quench leaves more disorder than a real glass has, and the composition may really crystallise or unmix.", "cell": "Number 2 of 6. One cell's values scatter about the glass's.", "atoms_in_the_cell": {"Ni": 52, "P": 11, "Ta": 25, "Zr": 14}, "structure": {"method": "A learned potential's quench, relaxed in r²SCAN by VASP.", "cubic_cell_side_angstrom": 11.299, "positions_angstrom": {"Ni": [[6.82, 9.22, 10.48], [4.47, 2.12, 10.86], [2.86, 1.64, 5.65], [2.31, 7.48, 2.87], [1.57, 10.92, 8.94], [0.03, 4.77, 6.31], [9.16, 1.79, 11.1], [3.6, 11.23, 3.9], [10.96, 10.57, 3.76], [4.85, 5.44, 6.38], [8.71, 3.67, 9.56], [1.8, 6.0, 9.19], [6.94, 2.67, 0.75], [7.24, 4.71, 2.66], [10.72, 0.39, 7.9], [9.49, 8.95, 10.54], [0.56, 2.72, 5.25], [5.24, 3.8, 3.48], [9.03, 0.24, 6.1], [3.28, 2.39, 3.24], [7.84, 2.56, 5.51], [5.74, 7.6, 5.69], [5.7, 6.12, 8.74], [2.68, 3.25, 0.93], [10.83, 2.41, 9.35], [10.02, 5.17, 11.1], [7.3, 2.39, 3.26], [8.7, 1.28, 8.85], [7.18, 0.24, 4.5], [6.82, 4.94, 5.02], [2.68, 0.85, 1.41], [10.45, 9.9, 1.34], [6.38, 6.9, 2.07], [11.17, 7.23, 9.96], [8.68, 6.22, 1.65], [8.74, 9.64, 3.6], [1.4, 1.05, 3.66], [4.65, 8.46, 9.8], [1.35, 8.85, 5.0], [3.17, 7.33, 5.33], [4.32, 3.13, 7.07], [11.17, 9.35, 8.45], [1.44, 10.53, 0.11], [0.14, 3.28, 0.45], [10.81, 5.31, 2.17], [3.03, 4.94, 2.74], [2.42, 5.28, 6.97], [1.02, 8.28, 0.81], [6.21, 8.44, 7.95], [7.41, 9.4, 5.84], [6.3, 4.19, 10.13], [5.96, 6.65, 11.1]], "P": [[10.32, 7.26, 0.63], [5.54, 2.59, 8.91], [7.81, 4.67, 0.29], [10.14, 6.58, 5.39], [1.02, 4.04, 9.93], [3.81, 6.45, 10.37], [3.74, 8.93, 3.76], [6.06, 10.26, 0.99], [5.53, 10.36, 8.81], [2.35, 9.4, 7.31], [9.88, 7.65, 8.2]], "Ta": [[10.56, 11.21, 10.33], [0.86, 7.23, 7.12], [3.82, 7.32, 7.72], [7.93, 7.05, 4.09], [1.72, 10.01, 2.55], [2.06, 8.56, 9.84], [3.56, 4.13, 9.38], [0.83, 3.44, 2.91], [6.66, 0.77, 10.39], [11.29, 0.99, 1.57], [9.85, 2.58, 6.94], [4.88, 6.33, 3.79], [9.45, 4.39, 4.43], [5.3, 1.89, 5.01], [8.06, 8.59, 1.33], [1.51, 2.98, 7.59], [1.87, 1.67, 10.41], [9.86, 1.54, 4.09], [6.21, 9.44, 3.44], [3.17, 4.07, 5.06], [1.19, 5.88, 4.39], [3.91, 10.76, 10.85], [9.29, 3.22, 1.82], [10.51, 5.11, 8.54], [7.87, 6.95, 6.86]], "Zr": [[3.69, 0.84, 8.18], [6.77, 0.92, 7.23], [4.9, 4.59, 1.0], [7.06, 4.16, 7.47], [0.99, 0.03, 6.04], [8.31, 0.29, 1.81], [5.21, 1.2, 2.04], [10.02, 9.15, 5.89], [8.4, 9.91, 8.47], [10.77, 7.82, 3.13], [4.68, 10.0, 6.03], [4.21, 8.2, 1.15], [1.59, 5.78, 0.64], [8.1, 6.68, 9.84]]}}, "density": {"method": "The volume that VASP's r²SCAN gave after the learned potential's quench.", "known_error": "Against 31 measured amorphous metals it was 3% high on average, and its root-mean-square error in a change was 9%.", "g_per_cm3": 10.6}, "resistivity": {"method": "Calculated by the Kubo–Greenwood formula, in r²SCAN without spin, by our plane-wave PAW DFT code, at 500 eV on a shifted 3×3×3 mesh. The formula's delta function is broadened to a half-width of 0.1 eV at 1/e of its height. The conductivity is averaged over the axes. The structure is VASP's relaxed one, with no thermal motion, so the temperature enters only by the Fermi function. Spin–orbit coupling, localisation beyond the cell, and a real sample's impurities, voids and surfaces are left out.", "known_error": "It narrowly missed our bar on 93 measured amorphous metals with under 40% of Mn, Fe and Co. It was about 10% low on average, and the root-mean-square error of the logarithm was 26% (32% among films), against 53% for one constant. By a split made afterwards, the 71 that are based on transition metals give 21% against 28%, with 83% of clearly different pairs in the right order, where our bar is 85%. All ten that measure over 300 µΩ cm came out at 0.4 to 0.7 of that. Only one of the 93 held nitrogen, and none was a boride or phosphide of an early transition metal.", "at_300_k_microohm_cm": 191.0, "at_other_broadenings_microohm_cm": {"0.05 eV": 193.0, "0.2 eV": 182.0, "0.4 eV": 174.0}, "notes_on_the_results": {"cautions": ["Among the checked alloys that were calculated at 100 to 200 µΩ cm, one constant did as well as this method (22%), so a small difference from another such alloy may not be real."]}}, "density_of_states": {"method": "Our sums over the same levels, in r²SCAN without spin, by our plane-wave PAW DFT code, each broadened by exp(−x²/s²) with s = 0.15 eV, and counting both spins.", "known_error": "It wasn't checked against measurements. A measured Sommerfeld coefficient is larger than the bare one, by the electrons' coupling to vibrations and spins.", "at_the_fermi_level_per_ev_and_atom": 0.68}, "run_times": ["r²SCAN ground state and Kubo–Greenwood sums in our DFT code (102 atoms): 304 s on 16 vCPUs (AMD EPYC)."]}